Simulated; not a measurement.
{"formula": "Ba4Au9Al13", "space_group": "P-6m2", "property": "electric field gradients and quadrupole couplings", "method": {"name": "r²SCAN", "program": "dft", "known_error": "These runs use's own PAW data, which differ from the ground state's."}, "notes": ["The gradients are for atoms at rest. Vzz is the tensor's principal value of largest size. A coupling is the size of eQVzz/h, for the isotope's tabulated quadrupole moment Q (Stone, IAEA, INDC(NDS)-0833, 2021). A site's number counts its element's sites in the structure's order.", "Spin–orbit coupling is left out, which can move the gradients at and beside Au. In our tests it moved some heavy elements' by next to nothing, and Bi's in Bi₂Se₃ by over half."], "caution": "Some of these results are doubtful; see the notes after them.", "structure": {"cell": {"a": 11.964, "c": 4.393}, "sites": [["Ba", "1a", 0, 0, 0], ["Ba", "3k", 0.463, 0.537, 0.5], ["Au", "3j", 0.2042, 0.7958, 0], ["Au", "3j", 0.5839, 0.4161, 0], ["Au", "3k", 0.8701, 0.1299, 0.5], ["Al", "1c", "1/3", "2/3", 0], ["Al", "3k", 0.1332, 0.8668, 0.5], ["Al", "3k", 0.7459, 0.2541, 0.5], ["Al", "6l", 0.3236, 0.0468, 0]], "relaxed_in": "r²SCAN", "starting_structure": "a guess, made by putting other elements into a known structure and scaling its cell"}, "values": {"sites": {"Ba1": {"Vzz_1e21_V_per_m2": -10.2, "asymmetry": 0.0, "isotope": "137Ba", "quadrupole_coupling_size_MHz": 58.4, "highest_NQR_line_MHz": 29.2}, "Ba2": {"Vzz_1e21_V_per_m2": -5.66, "asymmetry": 0.36, "isotope": "137Ba", "quadrupole_coupling_size_MHz": 32.3, "highest_NQR_line_MHz": 16.5}, "Au1": {"Vzz_1e21_V_per_m2": -8.76, "asymmetry": 0.7, "Vzz_axis": "at right angles to c (towards a neighbouring Al)", "isotope": "197Au", "quadrupole_coupling_size_MHz": 116, "highest_NQR_line_MHz": 62.5}, "Au2": {"Vzz_1e21_V_per_m2": 5.06, "asymmetry": 0.71, "Vzz_axis": "at right angles to c", "isotope": "197Au", "quadrupole_coupling_size_MHz": 66.9, "highest_NQR_line_MHz": 36.1}, "Au3": {"Vzz_1e21_V_per_m2": -9.91, "asymmetry": 0.15, "Vzz_axis": "along c", "isotope": "197Au", "quadrupole_coupling_size_MHz": 131, "highest_NQR_line_MHz": 65.8}, "Al1": {"Vzz_1e21_V_per_m2": 4.68, "asymmetry": 0.0, "isotope": "27Al", "quadrupole_coupling_size_MHz": 16.6, "highest_NQR_line_MHz": 4.98}, "Al2": {"Vzz_1e21_V_per_m2": 0.86, "asymmetry": 0.98, "isotope": "27Al", "quadrupole_coupling_size_MHz": 3.03, "highest_NQR_line_MHz": 0.804}, "Al3": {"Vzz_1e21_V_per_m2": -1.01, "asymmetry": 0.11, "isotope": "27Al", "quadrupole_coupling_size_MHz": 3.6, "highest_NQR_line_MHz": 1.08}, "Al4": {"Vzz_1e21_V_per_m2": -1.65, "asymmetry": 0.32, "isotope": "27Al", "quadrupole_coupling_size_MHz": 5.86, "highest_NQR_line_MHz": 1.72}}}, "ground_state": {"method": "r²SCAN", "program": "dft", "energy_above_hull_meV_per_atom": 19, "magnetic_order": "none"}, "notes_on_the_results": {"notes": ["At Au1, a coarser mesh of k-points changes the gradient by 18%.", "At Au2, a coarser mesh of k-points changes the gradient by 15%.", "At Au3, a coarser mesh of k-points changes the gradient by 6%.", "By Löwdin's projections in the DFT code, Au1's d orbitals hold 9.55 electrons, and dxy + dx²−y² − (dxz + dyz)/2 − dz² is +0.01, with z along the axis of Vzz; Au2's d orbitals hold 9.58 electrons, and dxy + dx²−y² − (dxz + dyz)/2 − dz² is −0.05, with z along the axis of Vzz; Au3's d orbitals hold 9.52 electrons, and dxy + dx²−y² − (dxz + dyz)/2 − dz² is +0.02, with z along the axis of Vzz. These counts move charge from anions to cations, so they compare only between sites with like neighbours, and to about 0.03 electron. A positive imbalance makes Vzz more positive, but uneven p orbitals, which aren't counted, often outweigh it.", "The gradient at Au1, Au2 and Au3 is less sure than the known error says. Those of linear gold(I) were 11 to 38% too small, and those of square-planar gold(III) up to 1.9 mm/s off, most of all where the measured one is near zero.", "At Ba1, Ba2, Al1, Al2, Al3 and Al4, a coarser mesh of k-points may change the gradient by up to a quarter, or by 0.04 × 10²¹ V/m² where it is small.", "Where the asymmetry is near 1, Vzz's sign and axis say little."]}, "run_times": {"this_property": ["r²SCAN single point with electric field gradients (26 atoms, 300 k-points): 69 s on 4 vCPUs (Intel Xeon).", "r²SCAN single point with electric field gradients on a coarser k-mesh as a check (26 atoms, 160 k-points): 64 s on 4 vCPUs (Intel Xeon).", "r²SCAN single point (26 atoms, 275 k-points): 80 s on 16 vCPUs (Intel Xeon).", "Together these used 30 vCPU-minutes."]}}